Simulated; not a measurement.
{"formula": "NiSn(SO4)2", "space_group": "C2/m", "property": "refractive index and optical absorption", "method": {"name": "r²SCAN+U by independent particles, moved to HSE06's gap, without excitons, local fields, phonons or spin–orbit coupling", "program": "dft", "known_error": "We have no test on magnets, and in our tests on 54 other crystals with direct gaps over 1.2 eV, it missed the refractive index measured below the gap by 3% on average."}, "notes": ["In a magnet one shift for all transitions is crude, and those within an ion's own shell, which colour many such crystals, are missing.", "The onsets share the error of HSE06's gap. In our tests on 44 magnetic insulators of 3d metals, HSE06 missed the measured gap, mostly an edge of absorption, by 0.7 eV on average, and was usually too wide.", "The remaining notes are on the crystal's structure and ground state.", "In our tests on oxides of divalent Mn or Ni, the gap in r²SCAN with a U was mostly too narrow, by up to 1.8 eV.", "r²SCAN+U can choose the wrong magnetic order, or give one to a crystal that really has none."], "values": {"refractive_index_at_long_wavelengths": 1.8, "electronic_permittivity": 3.23, "refractive_index_at_589_nm": 1.83, "refractive_index_at_589_nm_by_polarisation": {"along a": 1.81, "along b": 1.82, "perpendicular to the ab plane": 1.85}, "birefringence_at_long_wavelengths": 0.038, "birefringence_at_589_nm": 0.037, "abbe_number": 38, "onset_of_direct_absorption_at_1_per_μm_eV": 5.07, "onset_above_band_gap_eV": 0.07, "onset_of_direct_absorption_at_10_per_μm_eV": 5.82, "direct_absorption_at_589_nm_per_μm": 0, "efficiency_of_an_ideal_solar_cell_0.5_μm_thick_by_direct_absorption_percent": 0.0}, "structure": {"cell": {"a": 8.059, "b": 5.218, "c": 7.318, "beta": 93.63}, "sites": [["Ni", "2a", 0, 0, 0], ["Sn", "2c", 0, 0, 0.5], ["S", "4i", 0.3684, 0, 0.2169], ["O", "4i", 0.246, 0, 0.0626], ["O", "4i", 0.2982, 0, 0.3986], ["O", "8j", 0.0235, 0.2671, 0.7923]], "relaxed_in": "r²SCAN+U (U = 2.4 eV on Ni)", "starting_structure": "a calculated one from the Alexandria database"}, "ground_state": {"method": "r²SCAN+U", "program": "dft", "energy_above_hull_meV_per_atom": 47, "magnetic_order": "antiferromagnetic"}, "notes_on_the_results": {"notes": ["Every transition is moved up by 1.08 eV, which makes the least direct gap 5.07 eV, as in HSE06. The band gap in HSE06 is 5.00 eV, and without phonons nothing is absorbed between the two.", "The transition across r²SCAN+U's least direct gap is weak: its Kane energy 2|p|²/m is 0.08 eV, as a mean over polarisations. The first transition at that point whose mean Kane energy is 1 eV or more lies 0.95 eV higher.", "Some polarisation reaches 1 per μm at 5.07 eV, and at 5.23 eV all of them do, a spread of 0.16 eV. The first polarisation lies at 27° from a and the last at 32° from c, 90° apart.", "Up to 12 eV, the mean ε₂, smoothed, has peaks of 0.47 at 5.2 eV, 3.8 at 6.4 eV, 4.9 at 7.9 eV and 2.0 at 9.0 eV."]}, "run_times": {"this_property": ["HSE06 single point with band energies (24 atoms, 18 k-points, bands at 11 k-points, spin-polarised): 62 s on 16 vCPUs (AMD EPYC).", "r²SCAN+U single point with independent-particle optics, 2 runs (24 atoms, 144 k-points, spin-polarised): 62 s (1 k-point for the optics, 51 empty bands) and 25 min (78 empty bands) on 16 vCPUs (AMD EPYC).", "Together these used 7.3 vCPU-hours."]}}